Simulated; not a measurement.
{"formula": "Zr3N4", "space_group": "I-43d", "property": "relaxed structure and ground state", "method": {"name": "revPBE+D3", "program": "dft", "in_general": "The crystal is relaxed with density functional theory in a plane-wave PAW code, using revPBE+D3, with spin. That is revPBE, a GGA functional, with the D3(BJ) correction for dispersion forces. DFT starts from a learned potential's guess (PET-MAD or PET-OMat) where that lies near the starting structure, and from the starting structure too where the guess goes far. A few collinear magnetic orders are tried wherever a moment survives, and the relaxation keeps the starting symmetry unless such an order lowers it. All this is at 0 K, for perfectly ordered crystals, without zero-point energy, spin–orbit coupling or a Hubbard U."}, "values": {"volume_Å3_per_atom": 10.73, "density_g_per_cm3": 7.29, "formation_energy_eV_per_atom": -1.64, "band_gap_eV": 0.81, "least_direct_gap_eV": 0.81, "magnetic_order": "none"}, "structure": {"cell": {"a": 6.697}, "sites": [["Zr", "12a", 0.375, 0, 0.25], ["N", "16c", 0.0706, 0.0706, 0.0706]], "relaxed_in": "revPBE+D3", "starting_structure": "a measured one from the Crystallography Open Database", "before_relaxation": {"space_group": "I-43d", "cell": {"a": 6.74}, "sites": [["Zr", "12a", 0.375, 0, 0.25], ["N", "16c", 0.063, 0.063, 0.063]]}}, "measured": ["Measured at an unlisted temperature: a = 6.740 Å (Zerr et al., Nature Materials, 2003; COD 1533301). That crystal was made under high pressure. The relaxed volume is 1.9% smaller. In the measured cell, the relaxed fractional coordinates put every atom within 0.09 Å of its measured place."], "notes_on_the_results": {"notes": ["Relaxed Zr₃N₄: space group I-43d, 14 atoms in the primitive cell, 10.73 Å³ per atom, 7.29 g/cm³", "Neighbours: Zr has 8 N (4 at 2.23 and 4 at 2.41 Å) and 12 Zr (8 at 3.13 and 4 at 3.74 Å). N has 6 Zr (3 at 2.23 and 3 at 2.41 Å).", "Formation energy: −1.640 eV per atom, from hcp Zr (space group P6_3/mmc) and N₂ molecules.", "Magnetism: no moments survive from a start with parallel spins.", "Band gap (revPBE+D3): 0.81 eV, direct, at Γ."]}, "run_times": {"this_calculation": ["revPBE+D3 single point, 3 runs (14 atoms): from 5 s (4×4×4 k-mesh, spin-polarised) to 11 s (7×7×7 k-mesh) on 4 vCPUs (AMD EPYC), summing to 22 s.", "revPBE+D3 relaxation (14 atoms, 5×5×5 k-mesh, 8 steps): 8 s on 4 vCPUs (AMD EPYC).", "revPBE+D3 single point with band energies, 2 runs (14 atoms, 6×6×6 k-mesh): 5 s (bands at 2 k-points) and 9 s (bands at 47 k-points) on 4 vCPUs (AMD EPYC).", "s-dftd3, D3 dispersion energies at several volumes (14 atoms): 2 s on 4 vCPUs (AMD EPYC).", "Together these used 3.1 vCPU-minutes."]}}